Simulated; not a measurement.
{"formula": "BaZnF4", "space_group": "Cmc2_1", "property": "the elastic constants, and the bulk, shear and Young's moduli", "method": {"name": "small strains, starting from the crystal as relaxed in LDA", "program": "our DFT code", "run_in": "LDA", "as_run": ["Our DFT code strained the relaxed crystal, in LDA."], "by_quantity": ["bulk modulus: LDA, Hill's mean"], "in_general": "The cell is strained slightly along each independent direction, its atoms are relaxed, and the elastic constants are read from the stresses, in the ground state's own method and magnetic order. The moduli are Hill's means for a dense polycrystal at 0 K. They say how a perfect crystal gives at first, and nothing of when it yields or breaks. Our DFT code, VASP or ABINIT gives the forces and stresses, and our own scripts fit the constants to them. Outside our DFT code they also relax the atoms, and they correct VASP's stress for its cutoff."}, "notes": ["Our DFT code strained the relaxed crystal, in LDA."], "values": {"bulk_modulus_in_GPa": 67, "shear_modulus_in_GPa": 28, "Young's_modulus_in_GPa": 74}, "structure": {"cell": {"a": 4.131, "b": 14.167, "c": 5.697}, "sites": [["Ba", "4a", 0, 0.1463, 0], ["Zn", "4a", 0, 0.4115, 0.0381], ["F", "4a", 0, 0.0768, 0.5487], ["F", "4a", 0, 0.2998, 0.2432], ["F", "4a", 0, 0.3288, 0.7671], ["F", "4a", 0, 0.4701, 0.3664]], "relaxed_in": "LDA", "starting_structure": "a measured one from the Crystallography Open Database"}, "notes_on_the_results": {"notes": ["Elastic constants in GPa (atoms relaxed under strains of about 1%, x along a and y in the plane of a and b): C₁₁ = 159, C₁₂ = 52.1, C₁₃ = 75.2, C₂₂ = 80.7, C₂₃ = 40.3, C₃₃ = 84.5, C₄₄ = 21.9, C₅₅ = 44.2, C₆₆ = 31.2.", "A polycrystal, by Hill's mean: bulk modulus 67.3 GPa, shear modulus 28.1 GPa, Young's modulus 74.0 GPa, Poisson's ratio 0.32."]}, "run_times": {"this_calculation": ["Our DFT code, LDA relaxation in a fixed cell for the elastic constants, 6 runs (12 atoms, 135 k-points): from 12 s (6 steps) to 19 s (7 steps) on 16 vCPUs (AMD EPYC), summing to 87 s.", "Our DFT code, LDA relaxation in a fixed cell for the elastic constants (12 atoms, 135 k-points, 1 step): 7 s on 4 vCPUs (AMD EPYC).", "Together these used 24 vCPU-minutes."]}}